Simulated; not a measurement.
{"formula": "BaSrZrSnO6", "space_group": "F-43m", "property": "dielectric response", "method": {"name": "r²SCAN perturbation theory, at 0 K", "program": "dft"}, "notes": ["The indices and the reflectance, at normal incidence, hold well below the gap and above the vibrations, and the polarisability is by Clausius and Mossotti's relation.", "Tensors have x along a and y in the plane of a and b, and a Born tensor is that of the atom at its site's listed position, with a row for each direction of the field.", "The listed frequencies are harmonic, at Γ and transverse, with each degenerate set given once, and a negative one is imaginary. Stability away from Γ wasn't calculated.", "The values leave out spin–orbit coupling.", "The remaining notes are on the crystal's structure and ground state.", "The gap in r²SCAN is typically 20 to 30% too narrow, by our tests."], "caution": "Some of these results are doubtful; see the notes after them.", "values": {"static_permittivity": null, "electronic_permittivity": 4.12, "ionic_permittivity": null, "refractive_index": 2.03, "principal_refractive_indices": [2.029, 2.029, 2.029], "birefringence": 0.0, "reflectance_below_the_gap": 0.115, "electronic_polarisability_Å3_per_formula_unit": 17.2, "static_permittivity_tensor": null, "electronic_permittivity_tensor": [[4.12, 0, 0], [0, 4.12, 0], [0, 0, 4.12]], "born_charges_e": [{"site": "Ba", "mean": 2.71}, {"site": "Sr", "mean": 2.57}, {"site": "Zr", "mean": 5.5}, {"site": "Sn", "mean": 4.68}, {"site": "O", "mean": -2.58, "tensor": [[-3.86, 0, 0], [0, -1.94, 0.11], [0, 0.11, -1.94]]}], "infrared_active_frequencies_cm-1": [62, 123, 251, 297, 375, 609], "permittivity_that_each_adds": null, "other_optical_frequencies_cm-1": [-112, 224, 565, 807], "highest_polar_longitudinal_frequency_cm-1": 741}, "structure": {"cell": {"a": 8.27}, "sites": [["Ba", "4a", 0, 0, 0], ["Sr", "4b", 0.5, 0.5, 0.5], ["Zr", "4c", 0.25, 0.25, 0.25], ["Sn", "4d", 0.75, 0.75, 0.75], ["O", "24g", 0.5016, 0.25, 0.25]], "relaxed_in": "r²SCAN", "starting_structure": "a calculated one from the Materials Project"}, "ground_state": {"method": "r²SCAN", "program": "dft", "energy_above_hull_meV_per_atom": 20, "magnetic_order": "none"}, "notes_on_the_results": {"notes": ["The static permittivity is too unsure to count as a result. A vibration at Γ is imaginary, at 112i cm⁻¹, so in r²SCAN the crystal would distort, unless zero-point motion or heat holds it. The ions' response holds only at a minimum. Moving the atoms along the vibration at 112i cm⁻¹ would lower the space group to I-4, R3 or Cm, or further, depending on how its components are combined. As calculated, the static permittivity would be 51.0.", "The lowest optical vibration's kinetic energy is 100% O, and the highest one's 100% O."], "on_the_method": {"known_error": "In our tests against measurements, in r²SCAN, electronic permittivities under 5, in transition metals' compounds, were typically 10% off (4 crystals)."}}, "run_times": {"this_property": ["r²SCAN DFPT Γ-point phonons, permittivity and Born charges with their ground state (10 atoms, 4×4×4 k-mesh, further k-points of its own for the field's response): 39 s on 4 vCPUs (AMD EPYC)."]}}